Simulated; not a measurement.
{"formula": "Na6InBr8", "space_group": "Fm-3m", "property": "orbital make-up of the electronic states", "method": {"name": "r²SCAN+rVV10, with Löwdin's projections of the states", "program": "our DFT code", "known_error": "In our tests on 61 crystals, our DFT code and VASP agreed within 0.05 eV on a centre and 1 point on a share nine times in ten, but another choice of orbitals often changes a share by 10 to 60% of itself, and typically moves a centre by 0.1 eV, or by 0.3 for an early metal's d and 0.7 for a metal's p."}, "notes": ["Our DFT code projects the states on free atoms' orbitals, made orthogonal by Löwdin's method, and our own script averages over energy, so counts and shares are approximate.", "A shell's centre is the mean energy of the middle 80% of its filled states, over all its element's atoms, and its marks are the means around their 10% and 90% points. Its count includes its share of the bonds, so a formally empty shell has one too.", "Energies are from the valence-band top, and states are counted down to −17 eV. A shell may have gaps between its marks, so its centre is a mean and needn't be a level. Weight in a distant band can pull a mark far out, and the centre too.", "The shares of the highest filled and the lowest empty state are means over any states that are degenerate with them. Those within 0.3 eV can differ, since a flatter band nearby can outweigh that state.", "The rest of the states lies in shells that aren't named, such as most elements' outer s, or in no orbital, as between the atoms. Most metals' empty p shells aren't projected on, so their neighbours' counts and shares take in part of that weight.", "These states are calculated without spin–orbit coupling, which would split Br 4p and In 5p.", "The remaining notes are on the crystal's structure and ground state.", "r²SCAN+rVV10 can choose the wrong magnetic order, or give one to a crystal that really has none."], "caution": "The crystal's structure or ground state is in some doubt; see the notes after the results.", "values": {"filled_shells": {"In 5s": {"electrons_per_atom": 1.4, "centre_eV": -4.52, "lower_mark_eV": -7.9, "upper_mark_eV": -0.1}, "In 5p": {"electrons_per_atom": 1.3, "centre_eV": null, "lower_mark_eV": null, "upper_mark_eV": -3.8}, "Br 4p": {"electrons_per_atom": 5.6, "centre_eV": -3.67, "lower_mark_eV": -4.7, "upper_mark_eV": -3.0}}, "shares_within_0.3_eV_of_the_valence_band_top_percent": {"Br 4p": 49, "In 5s": 47, "the rest": 4}, "shares_within_0.3_eV_of_the_conduction_band_bottom_percent": {"In 5s": 50, "Br 4p": 45, "the rest": 5}, "shares_of_the_highest_filled_state_percent": {"Br 4p": 50, "In 5s": 47, "the rest": 3}, "shares_of_the_lowest_empty_state_percent": {"In 5s": 49, "Br 4p": 43, "the rest": 8}}, "structure": {"cell": {"a": 11.794}, "sites": [["Na", "24d", 0, 0.25, 0.25], ["In", "4a", 0, 0, 0], ["Br", "8c", 0.25, 0.25, 0.25], ["Br", "24e", 0.2471, 0, 0]], "relaxed_in": "r²SCAN+rVV10", "starting_structure": "a calculated one from the Alexandria database"}, "ground_state": {"method": "r²SCAN+rVV10", "program": "our DFT code", "energy_above_hull_meV_per_atom": 40, "magnetic_order": "antiferromagnetic"}, "notes_on_the_results": {"notes": ["Part of In 5p lies far down, among the s bands, which pull its lower mark down to −15.9 eV, and can pull its centre too, which comes out at −6.83 eV, so neither is given as a value.", "The remaining notes are on the crystal's structure and ground state.", "In r²SCAN+rVV10, a gap as narrow as this crystal's is often half the real one, or less."]}, "run_times": {"this_property": ["Our DFT code, r²SCAN+rVV10 single point with density of states (30 atoms, 48 k-points, 245-point k-mesh for the density of states, spin-polarised): 1.9 min on 16 vCPUs (Intel Xeon)."]}}